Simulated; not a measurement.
{"formula": "BaMgZn", "space_group": "C2/m", "property": "orbital make-up of the electronic states", "method": {"name": "r²SCAN, with Löwdin's projections of the states", "program": "our DFT code", "known_error": "In our tests on 61 crystals, our DFT code and VASP agreed within 0.05 eV on a centre and 1 point on a share nine times in ten, but another choice of orbitals often changes a share by 10 to 60% of itself, and typically moves a centre by 0.1 eV, or by 0.3 for an early metal's d and 0.7 for a metal's p."}, "notes": ["Our DFT code projects the states on free atoms' orbitals, made orthogonal by Löwdin's method, and our own script averages over energy, so counts and shares are approximate.", "A shell's centre is the mean energy of the middle 80% of its filled states, over all its element's atoms, and its marks are the means around their 10% and 90% points. Its count includes its share of the bonds, so a formally empty shell has one too.", "In our tests against measurement (in arXiv:1505.05245 and arXiv:2007.11150), r²SCAN put the d states of Zn and Cd 1.6 to 3.2 eV too high.", "Energies are from the Fermi level, and states are counted down to −17 eV. A shell may have gaps between its marks, so its centre is a mean and needn't be a level. Weight in a distant band can pull a mark far out, and the centre too.", "Densities of states are of both spins, and are converged to about 5%, except beside narrow peaks and in dips. Those at the Fermi level are averaged over about 0.1 eV, so beside a steep edge they take in its tail.", "The empty d shell of Ba is projected on for the shares, and not for the counts.", "The d shell of Ba is wide enough to take in part of the neighbours' states, so its weight at the Fermi level can be too high.", "These states are calculated without spin–orbit coupling, which would split Ba 5p."], "caution": "Some of these results are doubtful; see the notes after them.", "structure": {"cell": {"a": 14.423, "b": 4.555, "c": 6.136, "beta": 107.23}, "sites": [["Ba", "4i", 0.1157, 0, 0.3251], ["Mg", "4i", 0.4038, 0, 0.2012], ["Zn", "4i", 0.2204, 0, 0.9028]], "relaxed_in": "r²SCAN", "starting_structure": "a calculated one from the Alexandria database"}, "values": {"filled_shells": {"Ba 5p": {"electrons_per_atom": 6.0, "centre_eV": -14.2, "lower_mark_eV": -14.4, "upper_mark_eV": -14.1}, "Zn 3d": {"electrons_per_atom": 10.0, "centre_eV": -7.36, "lower_mark_eV": -7.7, "upper_mark_eV": -7.1}}, "states_at_the_fermi_level_per_eV_per_atom": 0.84, "mean_states_per_eV_per_atom_in_ranges_from_the_fermi_level": {"−1.5 to 0 eV": 0.57, "−0.3 to 0 eV": 0.86, "0 to 0.3 eV": 0.67, "0 to 1.5 eV": 0.65}, "shares_at_the_fermi_level_percent": {"Ba 5d": 53, "the rest": 46}, "states_at_the_fermi_level_per_eV_per_atom_of_its_element": {"Ba 5d": 1.35, "Zn 3d": 0.007}}, "ground_state": {"method": "r²SCAN", "program": "our DFT code", "energy_above_hull_meV_per_atom": 30, "magnetic_order": "none"}, "notes_on_the_results": {"notes": ["Within 1.5 eV of the Fermi level the density of states, per eV and atom and averaged over about 0.1 eV, is highest (0.95) at −0.10 eV. Within 1.5 eV of the Fermi level it is lowest (0.37) at −1.20 eV.", "The rest of the states lies in shells that aren't named, such as most elements' outer s, or in no orbital, as between the atoms. At the Fermi level it is so large that the named shells are a poor description. Most metals' empty p shells aren't projected on, so their neighbours' counts and shares take in part of that weight."]}, "run_times": {"this_property": ["Our DFT code, r²SCAN single point with density of states, 2 runs (6 atoms, 384 k-points, 2,475-point k-mesh for the density of states): 34 to 36 s each on 16 vCPUs (AMD EPYC).", "Of these, the runs added for the analysis of the shells (methods run: r²SCAN) used 9.1 vCPU-minutes.", "Of these, the runs added for the analysis of the Fermi level (methods run: r²SCAN) used 9.6 vCPU-minutes.", "A calculation may also rest on runs that weren't added for it."]}}